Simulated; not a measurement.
{"film": "phosphosilicate glass with one P to eight Si", "gas": "CO", "method": "Plane-wave PAW DFT in VASP 6.6.1, at Γ, in fixed periodic cells with one neutral molecule or atom of the gas. The learned potential PET-MAD-S 1.6, with D3, proposed the sites and paths, and chose the optimiser's steps. Any structure here was then relaxed on r²SCAN+rVV10's own forces, with a cutoff of 400 eV and VASP's standard PAW datasets for most non-metals. Those settings also gave the vibrations, and leave multiple bonds such as N₂'s about 1% too long. Energies are single points at those structures, with more accurate datasets and a cutoff of 600 eV, in r²SCAN+rVV10, rev-vdW-DF2, PBE0-D3(BJ) and r²SCAN. The last lacks long-range dispersion, and any of them may prefer another site or path than the first's. Spin is assumed to be absent. Energies have no zero-point or thermal term, unless they say so.", "cells": "The film is modelled by 5 periodic cells, with no surface, which were chosen from 12 for a low energy and a wide gap. Each was built from chosen groups, with no dangling bond, by Wooten, Winer and Weaire's bond switching on our own rough springs, at a chosen 2.2 g/cm³, so its chemistry is assumed, and a deposited film has more defects. The learned potential PET-MAD-S 1.6 then relaxed each, with or without a brief anneal, and kept whichever of 50 or more local disturbances lowered it, and r²SCAN+rVV10 relaxed it to zero stress. This case tried 5 of them, with their atoms relaxed again in VASP.", "check_against_measurements": "This case has no verdict of its own. r²SCAN+rVV10's medians, with zero-point energy, were compared with measurements by marks that were set beforehand. Plain, melt-quenched amorphous SiO₂ passes, against silica glass. For He, Ne, H₂, O₂, Ar and N₂ the barriers to diffusion are off by 0.11 eV (14%) on average, and the permeabilities, at 200 to 1,000 °C, by a factor of 5. With Kr too, the permeabilities' activation energies are off by 0.16 eV (19%). Ar's barriers are too high, and O₂'s and N₂'s too low. SiO₂ of ordinary density that was built by bond switching is too open: its permeabilities are about 30 times too high, and their activation energies just miss their mark of 25%. A looser set of four barriers to diffusion, whose real films may differ from these cells, is off by 44%, and misses its mark of 35%. He's in amorphous ZrSiO₄ is within 1%, and water's is too low by under 10% in SiO₂ and by about a quarter in porous SiCOH, but H₂'s in hydrogenated carbon is six times too high. Against membranes that probably have pores or defects, with no mark, the activation energies of He and H₂ in SiC:H are six to eight times too high, and in the most methylated SiCOH, He's is about 20% too high and CO₂'s a third of the measured one. So a deposited film may pass a gas far more easily than these cells do.", "known_errors": "These are of the barrier to permeation in r²SCAN+rVV10, with percentages of the values' mean size. A case's cells scatter by 0.42 eV (37%) on average, as a standard deviation, so a median of five is itself rough. In cells of 22 films, nearly all of light elements, eight k-points or single points in a second code (our DFT code) each moved it by under 0.01 eV (under 1%) on average. Relaxing at the final settings moved it by 0.02 eV (1%), mostly through one cell that fell by a fifth. In the learned potential, eight copies of the cell with one molecule lowered it by 0.04 eV (3%) on average, and by up to 0.12 eV, in the 20 that converged. A harder search from another seed gave the same value, to 0.03 eV, in 24 of 28 cells, a lower one in two, a higher one in one, and no path in one. ", "film_alone": {"atoms_in_a_cell": {"Si": 32, "P": 4, "O": 74}, "density_g_per_cm3": 2.31, "median_gap_at_Γ_eV": {"r²SCAN+rVV10": 5.77, "rev-vdW-DF2": 5.05, "PBE0-D3(BJ)": 7.79, "r²SCAN": 5.9}}, "definitions": "A cell's path is the lowest that was found on which the gas can go on without end, in any one direction, through the periodic film. A window is a narrow place between two voids, and a top is a maximum of the energy along a path. The barrier to permeation is the highest top's energy minus the free gas's, and is negative where the whole path lies below that. The barrier to diffusion is that top's energy minus the cell's lowest site's, for a gas that has come to equilibrium among the sites. The gas has to stay whole, with no new covalent bond, though it may bind to a metal's ion, and H₂O, NH₃, HF and H₂ to any cation. Nothing here includes pinholes, cracks, grain boundaries, pores wider than a cell or transport after a reaction, any of which can carry far more in a real film. The potential searched the windows, dropping any hop in which the gas reacts, and it alone shows that a path joins up. DFT converged those of its tops that could be the highest, and their rivals, and then relaxed to both sides of the highest. A ring is a loop of the film's bonds at that top. The gas is followed in straight lines from the top to the minima on both sides, and may cross the smallest ring well before or after the top, which counts only if that ring is still whole. A larger ring is also named if one was found around the gas at the top. A top's lowest vibration is taken for the one along the path, and is left out. The gas's vibrations are harmonic, with the film held. One whose force constant is negative or under 0.05 eV/Å² is listed as soft, and is raised to that wherever it's used. The film's strain energy is that of its atoms as they stand, with the gas taken away, minus the relaxed film's. Two of the film's atoms count as bonded up to 0.33 Å beyond their covalent radii's sum, but not a metal to a metal, Si or Ge, nor two cations that only share an edge. A bond is listed as broken or made only if their distance also changes by more than 0.5 Å.", "cells_with_a_value": 5, "doubts": ["Some of these results are doubtful; see the notes after them."], "median_barrier_to_permeation_eV": {"r²SCAN+rVV10": 0.71, "rev-vdW-DF2": 0.9, "PBE0-D3(BJ)": 0.78, "r²SCAN": 0.98}, "methods_with_dispersion_agree_on_that": {"on_the_sign": true, "spread_eV": 0.19, "as_a_percent_of_r²SCAN+rVV10's": 27}, "median_barrier_to_diffusion_eV": {"r²SCAN+rVV10": 1.04, "rev-vdW-DF2": 1.21, "PBE0-D3(BJ)": 1.1, "r²SCAN": 1.09}, "r²SCAN+rVV10's_medians_with_the_gas's_zero-point_energy_eV": {"permeation": 0.76, "diffusion": 1.07}, "rough_permeability": {"about": "By transition-state theory at each cell's highest top alone: (kT/h) × (q_top/q_gas) × exp(−E/kT) × L²/(3V) ÷ RT. E is the barrier to permeation with no zero-point energy, L the path's repeat and V the cell's volume. q_top is the partition function of the gas's vibrations there, less the lowest, and q_gas the free ideal gas's in a unit volume, both from the bottoms of their wells. Every method takes r²SCAN+rVV10's vibrations. For a dilute gas, the flux through a film is this times the difference in pressure, divided by the thickness. It leaves out other paths and tops, tunnelling, the film's own motion and any change in the film on heating. It's therefore uncertain by a power of ten at best, and by many where the barrier is high, the film is cold or the cells differ.", "median_log10_of_mol_per_m_s_Pa": {"25 °C": {"r²SCAN+rVV10": -28.6, "rev-vdW-DF2": -31.7, "PBE0-D3(BJ)": -29.8, "r²SCAN": -33.2}, "200 °C": {"r²SCAN+rVV10": -23.8, "rev-vdW-DF2": -25.8, "PBE0-D3(BJ)": -24.6, "r²SCAN": -26.7}, "400 °C": {"r²SCAN+rVV10": -21.3, "rev-vdW-DF2": -22.7, "PBE0-D3(BJ)": -21.9, "r²SCAN": -23.4}, "900 °C": {"r²SCAN+rVV10": -18.7, "rev-vdW-DF2": -19.5, "PBE0-D3(BJ)": -19.0, "r²SCAN": -19.9}}, "r²SCAN+rVV10's_in_each_cell": {"25 °C": [-33.8, -28.4, -31.4, -28.0, -28.6], "200 °C": [-26.9, -23.6, -25.5, -23.4, -23.8], "400 °C": [-23.4, -21.1, -22.5, -21.0, -21.3], "900 °C": [-19.7, -18.5, -19.3, -18.5, -18.7]}}, "by_cell": {"cell 1": {"search": "The potential tried 74 windows and relaxed 54 hops among 33 sites, in 39,079 force calls. The path repeats after 16.5 Å. DFT was run at 1 of its 7 tops, and at 10 of rival paths.", "highest_top": {"energy_above_the_free_gas_eV": {"r²SCAN+rVV10": 1.04, "rev-vdW-DF2": 1.03, "PBE0-D3(BJ)": 1.18, "r²SCAN": 1.34}, "r²SCAN+rVV10": {"it_is": "a converged saddle", "zero-point_energy_above_the_free_gas's_eV": 0.05, "gas's_wavenumbers_per_cm": [130, 190, 270, 310, 2140], "gas's_bonds_Å": [1.141], "nearest_contacts_Å": "C···O 2.41, O···O 2.66, C···O 2.75, C···O 2.76, O···Si 2.90, O···O 2.94", "gas's_Bader_charge": -0.03, "from_its_centre_to_the_untouched_film's_nearest_atom_Å": 1.76, "film's_largest_move_Å": "O 0.97", "film's_strain_energy_eV": 0.75, "film's_bonds_changed": "none", "gas's_atoms_from_its_centre_Å": "O -0.22 0.39 -0.19; C 0.30 -0.52 0.26", "film's_atoms_within_4_Å_of_that_centre": "O 2.36 0.62 -0.21; O -2.52 -0.84 0.34; O -1.12 0.05 2.56; O -1.01 -2.20 -1.48; Si -2.34 -1.33 -1.18; Si -2.51 0.02 1.72; O 1.26 2.44 1.38; O 1.76 -0.77 -2.46; O -2.32 -0.06 -2.19; Si 2.73 0.30 -1.75; Si 2.64 1.74 0.91; O -1.13 -2.60 2.11; O -2.95 1.53 1.34; O 1.35 -0.23 3.50; Si -0.16 -3.56 -1.35; Si -0.22 -0.15 3.88; O 2.54 1.67 -2.58"}}, "barrier_to_diffusion_eV": {"r²SCAN+rVV10": 1.34, "rev-vdW-DF2": 1.28, "PBE0-D3(BJ)": 1.47, "r²SCAN": 1.4}, "the_step_across_that_top_in_r²SCAN+rVV10": {"gas's_move_Å": 5.1, "film's_largest_move_Å": 0.5, "smallest_ring_found_that_the_gas_passes_through": "Si₈O₈", "top_above_the_minima_on_its_two_sides,_at_the_relaxations'_settings_eV": [1.09, 0.98]}}, "cell 2": {"search": "The potential tried 72 windows and relaxed 52 hops among 40 sites, in 28,488 force calls. The path repeats after 11.4 Å. DFT was run at 1 of its 4 tops, and at 4 of rival paths.", "highest_top": {"energy_above_the_free_gas_eV": {"r²SCAN+rVV10": 0.71, "rev-vdW-DF2": 0.9, "PBE0-D3(BJ)": 0.76, "r²SCAN": 0.97}, "r²SCAN+rVV10": {"it_is": "a converged saddle", "zero-point_energy_above_the_free_gas's_eV": 0.05, "gas's_wavenumbers_per_cm": [150, 180, 240, 280, 2170], "gas's_bonds_Å": [1.137], "nearest_contacts_Å": "O···O 2.53, C···O 2.59, C···O 2.64, O···O 2.76, O···O 2.91, O···O 2.99", "gas's_Bader_charge": -0.01, "from_its_centre_to_the_untouched_film's_nearest_atom_Å": 2.21, "film's_largest_move_Å": "O 0.44", "film's_strain_energy_eV": 0.33, "film's_bonds_changed": "none", "gas's_atoms_from_its_centre_Å": "O 0.28 0.23 0.32; C -0.38 -0.31 -0.43", "film's_atoms_within_4_Å_of_that_centre": "O 1.61 -1.90 0.04; O -0.44 2.10 -1.39; O -1.87 -1.00 1.64; O -2.08 1.57 1.37; O 0.11 2.83 1.23; Si 1.26 -2.48 1.50; O 1.36 -1.34 2.63; Si -2.91 0.21 1.44; Si -0.06 3.28 -0.33; O -0.24 0.22 -3.39; Si -0.98 2.31 2.32; O -0.23 -3.07 1.51; Si -0.42 1.80 -2.98; Si -1.71 -2.57 1.88; Si 2.58 -2.29 -1.18; O -0.38 1.30 3.44; O -3.84 -0.12 0.15; O 3.45 -0.97 -1.60"}}, "barrier_to_diffusion_eV": {"r²SCAN+rVV10": 1.04, "rev-vdW-DF2": 1.21, "PBE0-D3(BJ)": 1.1, "r²SCAN": 1.09}, "the_step_across_that_top_in_r²SCAN+rVV10": {"gas's_move_Å": 7.5, "film's_largest_move_Å": 0.1, "smallest_ring_found_that_the_gas_passes_through": "Si₁₀PO₁₁", "top_above_the_minima_on_its_two_sides,_at_the_relaxations'_settings_eV": [1.03, 1.07]}}, "cell 3": {"search": "The potential tried 72 windows and relaxed 33 hops among 51 sites, in 27,704 force calls. The path repeats after 11.5 Å. DFT was run at 5 of its 9 tops, and at 0 of rival paths.", "highest_top": {"energy_above_the_free_gas_eV": {"r²SCAN+rVV10": 0.88, "rev-vdW-DF2": 0.96, "PBE0-D3(BJ)": 0.96, "r²SCAN": 1.19}, "r²SCAN+rVV10": {"it_is": "a converged saddle", "zero-point_energy_above_the_free_gas's_eV": 0.05, "gas's_wavenumbers_per_cm": [140, 200, 270, 320, 2150], "gas's_bonds_Å": [1.139], "nearest_contacts_Å": "C···O 2.46, O···O 2.58, O···O 2.65, C···O 2.67, O···O 2.80, C···O 2.83", "gas's_Bader_charge": -0.03, "from_its_centre_to_the_untouched_film's_nearest_atom_Å": 2.22, "film's_largest_move_Å": "O 0.76", "film's_strain_energy_eV": 0.47, "film's_bonds_changed": "none", "gas's_atoms_from_its_centre_Å": "O 0.38 0.07 0.30; C -0.50 -0.09 -0.40", "film's_atoms_within_4_Å_of_that_centre": "O -1.87 1.42 0.97; O -1.23 -0.90 2.18; O 1.93 -1.42 -1.49; O 2.55 1.05 -0.69; O -0.44 -2.54 -1.48; O 0.55 2.42 -1.73; Si 0.67 -1.82 -2.40; Si -2.07 0.47 2.29; O 0.07 -0.51 -3.15; Si 1.89 2.50 -0.79; O 1.24 -1.62 2.59; O -1.82 1.95 -2.09; Si -0.31 -2.16 2.59; Si 3.08 -0.27 -1.47; O 1.45 3.19 0.61; P -0.83 3.15 -1.85; Si -2.12 3.00 0.81; O -1.19 3.59 -0.39; O -0.40 -3.46 1.64"}}, "barrier_to_diffusion_eV": {"r²SCAN+rVV10": 1.25, "rev-vdW-DF2": 1.31, "PBE0-D3(BJ)": 1.33, "r²SCAN": 1.3}, "the_step_across_that_top_in_r²SCAN+rVV10": {"gas's_move_Å": 5.5, "film's_largest_move_Å": 0.3, "smallest_ring_found_that_the_gas_passes_through": "Si₆P₂O₈", "larger_ring_found_around_the_gas_at_the_top": "Si₉PO₁₀", "top_above_the_minima_on_its_two_sides,_at_the_relaxations'_settings_eV": [0.13, 1.24]}}, "cell 4": {"search": "The potential tried 71 windows and relaxed 23 hops among 31 sites, in 20,320 force calls. The path repeats after 11.9 Å. DFT was run at 2 of its 2 tops, and at 2 of rival paths.", "highest_top": {"energy_above_the_free_gas_eV": {"r²SCAN+rVV10": 0.67, "rev-vdW-DF2": 0.9, "PBE0-D3(BJ)": 0.72, "r²SCAN": 0.95}, "r²SCAN+rVV10": {"it_is": "a converged saddle", "zero-point_energy_above_the_free_gas's_eV": 0.06, "gas's_wavenumbers_per_cm": [160, 210, 250, 380, 2130], "gas's_bonds_Å": [1.141], "nearest_contacts_Å": "C···O 2.47, C···O 2.61, C···O 2.63, C···O 2.68, O···O 2.68, C···O 2.74", "gas's_Bader_charge": -0.04, "from_its_centre_to_the_untouched_film's_nearest_atom_Å": 2.13, "film's_largest_move_Å": "O 0.50", "film's_strain_energy_eV": 0.33, "film's_bonds_changed": "none", "gas's_atoms_from_its_centre_Å": "O -0.30 0.29 0.25; C 0.40 -0.39 -0.33", "film's_atoms_within_4_Å_of_that_centre": "O 2.21 -0.26 1.35; O 0.28 -2.24 1.53; O 2.21 1.59 -0.44; O 0.12 1.19 -2.55; O -2.36 0.73 -1.42; O -0.89 -1.18 -2.46; Si -1.27 0.38 -2.56; O -2.90 -0.82 0.73; Si 1.82 -1.77 1.81; P 2.92 0.93 0.66; Si -3.13 0.61 0.00; O -2.72 1.82 1.00; O -1.18 3.20 -0.52; O -0.51 2.78 2.10; Si -1.68 3.06 1.01; Si -1.81 -2.48 -2.48; Si -0.83 -3.19 2.23"}}, "barrier_to_diffusion_eV": {"r²SCAN+rVV10": 0.96, "rev-vdW-DF2": 1.08, "PBE0-D3(BJ)": 0.96, "r²SCAN": 0.97}, "the_step_across_that_top_in_r²SCAN+rVV10": {"gas's_move_Å": 6.6, "film's_largest_move_Å": 0.2, "smallest_ring_found_that_the_gas_passes_through": "Si₈O₈", "larger_ring_found_around_the_gas_at_the_top": "Si₉PO₁₀", "top_above_the_minima_on_its_two_sides,_at_the_relaxations'_settings_eV": [0.62, 0.97]}}, "cell 5": {"search": "The potential tried 71 windows and relaxed 78 hops among 63 sites, in 42,357 force calls. The path repeats after 11.6 Å. DFT was run at 2 of its 7 tops, and at 0 of rival paths.", "highest_top": {"energy_above_the_free_gas_eV": {"r²SCAN+rVV10": 0.71, "rev-vdW-DF2": 0.85, "PBE0-D3(BJ)": 0.78, "r²SCAN": 0.98}, "r²SCAN+rVV10": {"it_is": "the highest of a few structures that were relaxed across the path, as no saddle converged near the proposed one", "zero-point_energy_above_the_free_gas's_eV": 0.06, "gas's_wavenumbers_per_cm": [190, 240, 260, 270, 2140], "gas's_bonds_Å": [1.141], "nearest_contacts_Å": "C···O 2.58, O···O 2.63, C···O 2.64, O···O 2.67, O···O 2.81, C···O 2.81", "gas's_Bader_charge": -0.03, "from_its_centre_to_the_untouched_film's_nearest_atom_Å": 2.24, "film's_largest_move_Å": "O 0.67", "film's_strain_energy_eV": 0.42, "film's_bonds_changed": "none", "gas's_atoms_from_its_centre_Å": "O 0.45 0.11 0.14; C -0.61 -0.15 -0.19", "film's_atoms_within_4_Å_of_that_centre": "O -0.98 1.25 2.09; O -0.44 1.30 -2.32; O 0.15 -2.57 -0.92; O 1.85 -0.74 -1.92; O -0.74 2.66 -0.24; O -0.35 -1.39 2.40; Si 1.69 -2.12 -1.10; O 2.41 -1.90 0.32; Si -0.42 0.07 3.06; Si -0.97 2.68 1.36; P -1.14 2.42 -1.73; O 1.10 0.43 3.46; O -2.41 -2.37 -1.64; Si -1.20 -3.37 -1.29; O -2.71 2.32 -1.63; Si 3.14 0.07 -2.45"}}, "barrier_to_diffusion_eV": {"r²SCAN+rVV10": 0.99, "rev-vdW-DF2": 1.1, "PBE0-D3(BJ)": 1.03, "r²SCAN": 1.01}}}, "notes_on_the_results": {"doubts": ["The relaxations from the two sides of cell 5's highest top ended in about the same place, so DFT hasn't shown what it joins."]}, "run_times": ["r²SCAN+rVV10 relaxation and vibrations of the free gas, in VASP (2 atoms): 667 s on 16 vCPUs (AMD EPYC).", "single points in r²SCAN+rVV10, then rev-vdW-DF2, then r²SCAN, then PBE0-D3(BJ), in VASP, 16 runs (2 to 112 atoms): 187 to 1,833 s each on 16 vCPUs (AMD EPYC, Intel Xeon).", "r²SCAN+rVV10 relaxation of the film alone, in VASP, 11 runs (110 atoms): 235 to 1,191 s each on 16 vCPUs (AMD EPYC, Intel Xeon).", "the search for sites and paths with the learned potential PET-MAD-S 1.6, 5 runs (112 atoms): 2,718 to 5,924 s each on 16 vCPUs (AMD EPYC, Intel Xeon).", "r²SCAN+rVV10 relaxation of the gas at a site, in VASP, 17 runs (112 atoms): 258 to 799 s each on 16 vCPUs (AMD EPYC, Intel Xeon).", "r²SCAN+rVV10 search for the saddle at a top, in VASP, 27 runs (112 atoms): 437 to 1,555 s each on 16 vCPUs (AMD EPYC, Intel Xeon).", "r²SCAN+rVV10 relaxations from both sides of the highest top, in VASP, 5 runs (112 atoms): 1,469 to 2,433 s each on 16 vCPUs (AMD EPYC, Intel Xeon).", "single points in r²SCAN+rVV10, in VASP, 10 runs (110 atoms): 230 to 363 s each on 16 vCPUs (AMD EPYC, Intel Xeon).", "r²SCAN+rVV10 vibrations of the gas in the held film, in VASP, 10 runs (112 atoms): 681 to 1,209 s each on 16 vCPUs (AMD EPYC, Intel Xeon)."]}